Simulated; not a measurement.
{"formula": "La6Al2N", "space_group": "Fm-3m", "property": "a calculation that gave no result", "of": {"calculation": "magnetocrystalline anisotropy", "settings": {"functional": "r2SCAN", "self-consistent": false}}, "method": {"name": "magnetocrystalline anisotropy, for the crystal as relaxed in r²SCAN", "program": "dft"}, "caution": "The crystal's structure or ground state is in some doubt; see the notes after the results.", "structure": {"cell": {"a": 10.127}, "sites": [["La", "24e", 0.2443, 0, 0], ["Al", "8c", 0.25, 0.25, 0.25], ["N", "4a", 0, 0, 0]], "relaxed_in": "r²SCAN", "starting_structure": "a calculated one from the Alexandria database"}, "ground_state": {"method": "r²SCAN", "program": "dft", "energy_above_hull_meV_per_atom": 80, "magnetic_order": "ferromagnetic", "kind_of_order_is_decided_in_this_method": false}, "notes_on_the_results": {"notes": ["No orbital moments are given, since the spins' response to spin–orbit coupling could not be solved. By its cubic symmetry the crystal has no anisotropy of second order.", "The remaining notes are on the crystal's structure and ground state.", "The magnetic order is undecided, since a rougher run with opposed spins, which are slight within the atomic spheres, ended near or below parallel spins and wasn't followed up. DFT often gives a metal weak moments that the real one lacks, so this one's may not be real."]}, "run_times": {"this_calculation": ["r²SCAN single point with force-theorem magnetic anisotropy, stopped by an error, 2 runs (9 atoms, 6×6×6 k-mesh, spin-polarised): 22 to 68 s each on 16 vCPUs (Intel Xeon)."]}}